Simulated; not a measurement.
{"formula": "NaAlO2", "space_group": "Pna2_1", "property": "effective masses", "method": {"name": "r²SCAN without spin–orbit coupling or phonons, as the bare bands' conductivity masses, averaged over each edge's carriers at 300 K", "program": "The DFT code and BoltzTraP2 26.3.1", "known_error": "We have no test on bands as narrow as its holes', whose masses depend strongly on the functional, and whose real carriers often hop as small polarons, while in our tests the electrons' masses of 12 semiconductors were 8% off HSE06's."}, "notes": ["A carrier's mass is the harmonic mean over directions.", "The distance to the next band is the least at one k-point, among the states within 0.1 eV of the edge.", "Coordinates of k are in the reciprocal axes of the conventional cell.", "The remaining notes are on the crystal's structure and ground state.", "The gap in r²SCAN is typically 20 to 30% too narrow, by our tests."], "structure": {"cell": {"a": 5.388, "b": 7.007, "c": 5.202}, "sites": [["Na", "4a", 0.0674, 0.1227, 0], ["Al", "4a", 0.0621, 0.6259, 0.0174], ["O", "4a", 0.0333, 0.5785, 0.3487], ["O", "4a", 0.1229, 0.1728, 0.4454]], "relaxed_in": "r²SCAN", "starting_structure": "a calculated one from the Materials Project"}, "values": {"electron_mass_mₑ": 0.44, "electron_masses_by_direction_mₑ": {"along a": 0.44, "along c": 0.44, "along b": 0.45}, "electron_density_of_states_mass_mₑ": 0.44, "effective_density_of_conduction_states_at_300_K_per_cm3": 7.2e+18, "conduction_bottom_at": "Γ", "distance_to_the_next_conduction_band_eV": 3.28, "hole_mass_mₑ": 4.6, "hole_masses_by_direction_mₑ": {"along b": 3.7, "along c": 4.2, "along a": 7.1}, "hole_density_of_states_mass_mₑ": 9.2, "effective_density_of_valence_states_at_300_K_per_cm3": 6.9e+20, "valence_top_at": "zone-boundary point k = (0, 0.5, 0.5)", "distance_to_the_next_valence_band_eV": 0.0}, "ground_state": {"method": "r²SCAN", "program": "dft", "energy_above_hull_meV_per_atom": 0, "magnetic_order": "none"}, "notes_on_the_results": {"notes": ["Two bands meet at the valence top."]}, "run_times": {"this_property": ["r²SCAN single point with band energies, 3 runs (16 atoms, 54 k-points): from 9 s (bands at 1 k-point) to 18 s (bands at 60 k-points) on 4 vCPUs, summing to 39 s.", "r²SCAN single point with band energies, 4 runs (16 atoms, 54 k-points): from 12 s (bands at 278 k-points) to 13 s (bands at 320 k-points) on 16 vCPUs (AMD EPYC), summing to 49 s.", "BoltzTraP2, band interpolation and Boltzmann transport (16 atoms, 6 bands, 581 irreducible k-points): 18 s on 4 vCPUs (AMD EPYC).", "Together these used 17 vCPU-minutes."]}}